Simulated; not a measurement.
{"material": "amorphous Al₄₈Si₃₈Hf₁₄ oxide", "family": "optical oxide films and glasses", "design": {"base": "Al", "second": "Si", "second_percent": 38, "third": "Hf", "third_percent": 14, "fourth": null, "fourth_percent": 0}, "nominal_atomic_percent": {"Al": 17.39, "Hf": 5.07, "O": 63.77, "Si": 13.77}, "method": "One cell of this glass, which learned potentials quenched from the melt and DFT then relaxed. One cell's values scatter about the glass's. Springs kept the hot anions from pairing. So fast a quench leaves more disorder than a real glass has, and the composition may really crystallise or unmix. VASP then calculated the cells in r²SCAN+rVV10 at one k-point, without spin. A cell counts as relaxed if no force is over 0.15 eV/Å. A learned potential proposes how the ions follow a strain or a field, and directions in which it slides are pinned. That can leave one cell's modulus a fifth too high. The moduli are Voigt's averages, an upper bound. Neighbours are counted within 1.32 times the cation's usual distance to its three nearest anions, and their means are over the cations. The mean bond length averages each kind of bond's median. The formation energy is from the elements' crystals and molecules, whose runs had their own cutoff and k-meshes, with no correction. The electrons' responses are plain r²SCAN's. The spectrum is of independent electrons on a finer mesh, with the empty bands raised by HSE06's shift. Tauc's line is fitted where α is 30,000 to 200,000 per cm, and no gap is given where it ends well below the cells' lowest transitions. The index is at 633 nm, from ε∞ in a finite field, with that spectrum's dispersion.", "check_against_measurements": {"summary": "Against measurements on dense films and bulk glasses of oxides and oxynitrides, this method's mean error, and its root-mean-square error in a change, were: density 1% low and 5% (45 cases); Young's modulus 18% low and 21% (29 cases); index 1% high and 3% (34 cases); dielectric constant κ 3% low and 37% (76 cases); Tauc gap 13% low and 23% (31 cases, and 1 with no value). Over amorphous materials of all sorts, they were 1% high and 2% for 50 bond lengths, and 1% high and 13% for 53 coordination numbers. No formation energy or thermal conductivity was compared.", "properties": {"density": {"bar": "met", "least_change_taken_as_resolved": "12%"}, "Young's modulus": {"bar": "missed, with an error in a change of 21% (23% among films), against a bar of 11% and 64% for predicting no change", "least_change_taken_as_resolved": "26%"}, "refractive index": {"bar": "missed, with an error in a change of 4.1% among films, against a bar of 3.5% and 19% for predicting no change", "least_change_taken_as_resolved": "7%"}, "dielectric constant κ": {"bar": "missed, with an error in a change of 37% (45% among films), against a bar of 15% and 90% for predicting no change", "least_change_taken_as_resolved": "57%"}, "Tauc gap": {"bar": "missed, with an error in a change of 23%, against a bar of 9% and 39% for predicting no change", "least_change_taken_as_resolved": "26%"}, "mean bond length": {"bar": "missed, with an error in a change of 2.7% among films, against a bar of 2% and 22% for predicting no change", "least_change_taken_as_resolved": "4%"}, "mean coordination number": {"bar": "missed, with an error in a change of 13% (15% among films), against a bar of 10% and 69% for predicting no change", "least_change_taken_as_resolved": "17%"}}}, "atoms_in_the_cell": {"Al": 18, "Hf": 5, "O": 65, "Si": 14}, "density_g_per_cm3": 3.848, "youngs_modulus_gpa": 107.187, "mean_coordination": 4.459, "mean_bond_length_angstrom": 1.8, "formation_energy_ev_per_atom": -3.151, "static_dielectric_constant": 8.051, "refractive_index": 1.678, "tauc_gap_ev": 6.06, "bulk_modulus_gpa": 73.002, "shear_modulus_gpa": 42.694, "electronic_dielectric_constant": 2.772, "hse06_gap_between_levels_at_gamma_ev": 5.093, "failures": [], "structure_from_the_learned_potential": {"cubic_cell_side_angstrom": 10.681, "positions_angstrom": {"Al": [[8.412, 9.49, 4.65], [3.594, 4.692, 3.463], [3.497, 5.729, 9.323], [2.591, 5.7, 6.629], [5.516, 5.234, 1.006], [8.113, 3.752, 6.478], [10.504, 2.271, 10.26], [4.904, 2.699, 5.629], [0.584, 7.412, 8.226], [2.46, 2.18, 1.727], [2.098, 3.041, 4.804], [6.744, 7.332, 4.566], [6.477, 10.33, 2.945], [3.08, 0.393, 4.007], [5.119, 8.162, 0.31], [2.595, 6.541, 1.413], [7.354, 6.596, 9.657], [0.403, 5.408, 10.472]], "Hf": [[3.361, 8.777, 8.519], [10.614, 3.353, 2.64], [6.955, 3.1, 3.309], [9.838, 1.412, 5.669], [8.438, 5.75, 1.885]], "O": [[4.137, 5.346, 7.573], [6.695, 4.171, 1.649], [3.328, 1.834, 4.989], [6.621, 9.154, 4.396], [2.097, 0.812, 2.683], [8.223, 0.019, 5.996], [3.245, 2.44, 9.527], [0.405, 2.679, 4.651], [2.135, 6.039, 3.124], [6.141, 6.738, 0.357], [5.049, 9.516, 9.738], [10.374, 7.572, 6.774], [4.276, 7.912, 4.046], [8.819, 4.105, 3.094], [1.264, 9.094, 8.605], [6.275, 3.998, 6.445], [2.27, 7.149, 5.446], [10.571, 9.851, 1.658], [4.078, 2.518, 1.175], [2.669, 0.315, 8.101], [8.379, 5.629, 10.622], [9.767, 3.081, 7.142], [8.238, 2.623, 5.122], [8.259, 10.019, 2.857], [1.673, 2.607, 7.371], [7.414, 0.153, 9.811], [7.462, 1.839, 7.769], [8.763, 2.363, 10.1], [0.906, 2.564, 0.951], [6.624, 5.761, 8.337], [5.996, 2.321, 9.926], [2.248, 3.482, 3.024], [1.025, 5.025, 7.089], [9.614, 1.633, 2.346], [4.497, 10.355, 3.202], [10.455, 6.572, 9.408], [9.408, 7.484, 2.066], [10.047, 10.555, 4.294], [4.117, 5.531, 1.986], [5.078, 3.67, 4.044], [0.807, 8.252, 3.469], [0.182, 0.299, 6.955], [4.327, 2.423, 7.263], [4.683, 4.546, 10.2], [8.661, 5.402, 6.291], [10.617, 6.046, 4.667], [6.2, 10.208, 7.57], [2.616, 9.771, 5.053], [7.326, 8.295, 9.209], [2.332, 6.894, 8.093], [8.52, 7.737, 5.076], [2.932, 4.563, 5.238], [5.841, 6.542, 5.85], [0.314, 3.81, 9.379], [0.452, 0.85, 9.512], [5.969, 1.3, 5.523], [4.09, 8.473, 6.767], [6.612, 1.355, 2.676], [4.037, 7.347, 9.769], [10.502, 4.944, 1.4], [2.235, 5.492, 10.592], [1.164, 7.522, 0.989], [6.974, 6.39, 3.148], [3.654, 8.115, 1.499], [5.867, 9.001, 1.796]], "Si": [[0.116, 8.256, 1.942], [1.211, 6.867, 4.143], [0.468, 3.697, 7.755], [4.489, 8.813, 2.701], [5.77, 5.468, 7.037], [6.577, 9.678, 9.063], [3.379, 8.427, 5.332], [6.882, 0.692, 6.67], [3.044, 1.951, 8.007], [4.562, 2.899, 10.38], [9.535, 6.635, 5.796], [7.446, 1.742, 9.467], [0.984, 0.015, 8.29], [9.708, 0.078, 2.67]]}}, "structure_relaxed_by_dft": {"cubic_cell_side_angstrom": 10.665, "positions_angstrom": {"Al": [[8.398, 9.475, 4.635], [3.585, 4.695, 3.461], [3.492, 5.709, 9.31], [2.582, 5.702, 6.621], [5.511, 5.21, 1.008], [8.106, 3.747, 6.471], [10.486, 2.277, 10.253], [4.899, 2.69, 5.617], [0.588, 7.42, 8.211], [2.448, 2.179, 1.736], [2.091, 3.043, 4.817], [6.728, 7.32, 4.565], [6.463, 10.321, 2.934], [3.075, 0.394, 4.002], [5.141, 8.13, 0.302], [2.585, 6.521, 1.399], [7.37, 6.563, 9.643], [0.372, 5.406, 10.45]], "Hf": [[3.357, 8.755, 8.522], [10.605, 3.365, 2.653], [6.954, 3.103, 3.315], [9.821, 1.406, 5.659], [8.418, 5.736, 1.872]], "O": [[4.127, 5.334, 7.561], [6.696, 4.152, 1.635], [3.322, 1.835, 4.983], [6.606, 9.136, 4.382], [2.073, 0.815, 2.693], [8.215, 0.015, 5.98], [3.225, 2.439, 9.51], [0.401, 2.685, 4.655], [2.139, 6.039, 3.118], [6.172, 6.705, 0.376], [5.041, 9.503, 9.731], [10.373, 7.569, 6.75], [4.267, 7.892, 4.042], [8.807, 4.116, 3.105], [1.261, 9.085, 8.6], [6.269, 3.985, 6.434], [2.261, 7.145, 5.443], [10.546, 9.849, 1.634], [4.066, 2.494, 1.178], [2.669, 0.314, 8.086], [8.408, 5.579, 10.583], [9.749, 3.072, 7.132], [8.221, 2.616, 5.114], [8.243, 10.02, 2.852], [1.674, 2.614, 7.348], [7.408, 0.148, 9.799], [7.452, 1.832, 7.756], [8.745, 2.369, 10.096], [0.899, 2.571, 0.958], [6.616, 5.732, 8.336], [5.977, 2.307, 9.906], [2.244, 3.482, 3.03], [1.015, 5.031, 7.083], [9.589, 1.652, 2.358], [4.483, 10.333, 3.188], [10.436, 6.591, 9.393], [9.377, 7.484, 2.041], [10.043, 10.538, 4.282], [4.104, 5.508, 1.972], [5.071, 3.676, 4.042], [0.792, 8.248, 3.459], [0.186, 0.302, 6.943], [4.335, 2.42, 7.254], [4.673, 4.533, 10.188], [8.651, 5.395, 6.289], [10.599, 6.032, 4.648], [6.203, 10.182, 7.556], [2.61, 9.759, 5.047], [7.31, 8.267, 9.207], [2.334, 6.9, 8.082], [8.504, 7.722, 5.062], [2.923, 4.569, 5.235], [5.83, 6.535, 5.851], [0.302, 3.81, 9.367], [0.454, 0.86, 9.501], [5.953, 1.286, 5.506], [4.089, 8.468, 6.77], [6.593, 1.361, 2.677], [4.069, 7.314, 9.744], [10.498, 4.959, 1.414], [2.216, 5.486, 10.563], [1.171, 7.526, 0.984], [6.953, 6.359, 3.158], [3.663, 8.078, 1.483], [5.865, 8.984, 1.786]], "Si": [[0.107, 8.253, 1.924], [1.208, 6.866, 4.133], [0.462, 3.698, 7.742], [4.484, 8.787, 2.69], [5.76, 5.451, 7.033], [6.569, 9.657, 9.052], [3.376, 8.417, 5.332], [6.872, 0.687, 6.655], [3.043, 1.949, 7.988], [4.545, 2.886, 10.366], [9.523, 6.627, 5.782], [7.433, 1.74, 9.456], [0.986, 0.017, 8.282], [9.695, 0.091, 2.661]]}}, "run_times": ["melt and quench on the learned potential PET-MAD-S 1.6 (with VASP's single points, to correct its pressure), 6 runs (97 to 102 atoms): 6,013 to 6,856 s each on 4 vCPUs (AMD EPYC, Intel Xeon).", "r²SCAN+rVV10 relaxation in VASP, 6 runs (97 to 102 atoms): 296 to 673 s each on 16 vCPUs (AMD EPYC).", "r²SCAN response to a field in VASP, 4 runs (97 to 102 atoms): 467 to 1,980 s each on 16 vCPUs (AMD EPYC, Intel Xeon).", "r²SCAN+rVV10 force constants in VASP, 4 runs (97 to 102 atoms): 473 to 742 s each on 16 vCPUs (AMD EPYC).", "r²SCAN+rVV10 elastic constants in VASP, 6 runs (97 to 102 atoms): 799 to 1,421 s each on 16 vCPUs (AMD EPYC, Intel Xeon).", "HSE06 levels in VASP, 4 runs (97 to 102 atoms): 119 to 290 s each on 16 vCPUs (AMD EPYC).", "r²SCAN optical spectrum in VASP, 4 runs (97 to 102 atoms): 565 to 757 s each on 16 vCPUs (AMD EPYC)."]}